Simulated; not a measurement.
{"formula": "Ba2Ru3O10", "space_group": "C2/m", "property": "magnetic ground state among collinear orders", "method": {"name": "r²SCAN", "program": "dft", "known_error": "On insulators without a U in our tests, it told rightly whether a magnet has a net moment or is an antiferromagnet in 124 of 135, missed measured ordered moments by 0.4 μB on average, and gave an order to 9 of 22 that really have none. Its competing phases and elements may have used one too. Put on one zero, their energies agreed within 0.13 meV per atom in nine of ten, but about one magnetic run in fifty ended in another state."}, "notes": ["The moments are spins alone, and a site's is that within a sphere whose radius is about 0.4 of its atom's shortest bond. That holds only a third to three quarters of a 4d or 5d ion's spin.", "A label such as Ru2 counts that element's sites, in the structure's order."], "caution": "Some of these results are doubtful; see the notes after them.", "structure": {"cell": {"a": 11.756, "b": 5.762, "c": 6.516, "beta": 104.77}, "sites": [["Ba", "4i", 0.3274, 0, 0.8476], ["Ru", "2a", 0, 0, 0], ["Ru", "4h", 0, 0.2362, 0.5], ["O", "4i", 0.1232, 0, 0.5428], ["O", "4i", 0.1584, 0, 0.088], ["O", "4i", 0.3939, 0, 0.4663], ["O", "8j", 0.0106, 0.2492, 0.8026]], "relaxed_in": "r²SCAN", "starting_structure": "a calculated one from the Open Quantum Materials Database"}, "values": {"magnetic_order": "antiferromagnetic", "kind_of_order_is_decided_in_this_method": true, "net_moment_μB_per_formula_unit": 0.0, "site_moments_μB": {"Ru2": [1.29, -1.29], "O4": [0.07, -0.07]}, "list_of_orders": [{"order": "spins opposed in all of the Ru2–Ru2 pairs at 2.54 Å, all at 3.03 Å, half of the Ru1–Ru2 pairs at 3.52 Å and all of the Ru2–Ru2 pairs at 5.98 Å", "energy_meV_per_magnetic_atom": -48}, {"order": "spins opposed in all of the Ru2–Ru2 pairs at 2.54 Å, all at 3.03 Å, half of the Ru1–Ru2 pairs at 3.52 Å and none of the Ru2–Ru2 pairs at 5.98 Å", "energy_meV_per_magnetic_atom": -48}, {"order": "spins opposed in all of the Ru2–Ru2 pairs at 2.54 Å, none at 3.03 Å and half at 5.98 Å (1.0 μB on only 2/3 of the Ru)", "energy_meV_per_magnetic_atom": -46}, {"order": "spins opposed in none of the Ru2–Ru2 pairs at 2.54 Å, none at 3.03 Å, all of the Ru1–Ru2 pairs at 3.52 Å and none of the Ru2–Ru2 pairs at 5.98 Å", "energy_meV_per_magnetic_atom": 0}]}, "ground_state": {"method": "r²SCAN", "program": "dft", "energy_above_hull_meV_per_atom": 61}, "notes_on_the_results": {"notes": ["By their coarse meshes of k-points, the list's energies can be several meV off.", "Another structure of this formula, one built by analogy with a form of Ba₂Os₃O₁₀, in space group C2/m too but with its atoms arranged differently, lies 36 meV per atom below the crystal.", "Spins are opposed in all of the Ru2–Ru2 pairs at 2.72 Å and in all at 3.04 Å.", "This is the lowest state found from 14 collinear starts. The list's distances and energies, per magnetic atom, are from rougher runs with fewer k-points, on the structure relaxed from parallel spins. The order that ends lowest has all of Ru2–Ru2 at 2.54 Å, all at 3.03 Å and all at 5.98 Å opposed. With the two compared states relaxed and with the full k-points, this state lies 108 meV per magnetic atom below the state that parallel spins led to. Some spins of a parallel start turned over by themselves, so there is no relaxed parallel state to compare with. The list leaves out further states, from −30 up. The atoms that count as magnetic here are 2/3 of the Ru.", "This order ends lower than any in the list, after a relaxation that strains the crystal by up to 3.4% and shifts atoms by up to 0.10 Å.", "Without a U, the gap in r²SCAN of a compound with moments on an open d shell can be several times too narrow.", "The ground state leaves out spin–orbit coupling, which is strong on Ru, and can change or remove the moments, and with them the order and any gap."]}}